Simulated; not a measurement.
{"formula": "MoSeS", "space_group": "P-3m1", "property": "Raman spectrum", "method": {"name": "harmonic modes at Γ, from force constants by displacements in r²SCAN+rVV10, and Born charges and Raman tensors by perturbation theory in r²SCAN, with Placzek's formula for a powder's areas at 532 nm and 300 K, off resonance", "program": "The DFT code, with our own scripts for the modes, their symmetries and their areas", "known_error": "In our tests on 40 insulators, half of 110 measured Raman lines were met within 1.4%, and nine in ten within 7%; the line of largest area was the one that is measured strongest in 8 of 10 crystals (whose spectra we took from memory), and no efficiency was set against a measured one."}, "notes": ["Strongest means of largest area. Widths aren't calculated, and a narrow line may stand taller.", "Only a few kinds of bond are examined in naming a mode's motion, so it may also stretch others."], "caution": "Some of these results are doubtful; see the notes after them.", "values": {"lines_allowed_by_symmetry": 6, "strongest_line_cm-1": 297, "strongest_line_percent_of_area": 63, "strongest_line_efficiency_1e-9_per_cm_per_sr": 3200, "total_efficiency_1e-9_per_cm_per_sr": 5000, "lines": [{"frequency_cm-1": 21, "symmetry": "Eg", "area_percent_of_strongest": null, "kinetic_energy_and_motion": "Mo 47%, Se 38%, S 15%"}, {"frequency_cm-1": 43, "symmetry": "A1g", "area_percent_of_strongest": null, "kinetic_energy_and_motion": "Mo 47%, Se 38%"}, {"frequency_cm-1": 208, "symmetry": "Eg", "area_percent_of_strongest": 5, "kinetic_energy_and_motion": "Se 57%, S 27%, Mo 15%; stretches Mo–Se"}, {"frequency_cm-1": 297, "symmetry": "A1g", "area_percent_of_strongest": 100, "kinetic_energy_and_motion": "Se 61%, Mo 21%, S 18%; stretches Mo–Se"}, {"frequency_cm-1": 353, "symmetry": "Eg", "area_percent_of_strongest": 45, "kinetic_energy_and_motion": "S 57%, Mo 38%; stretches Mo–S"}, {"frequency_cm-1": 446, "symmetry": "A1g", "area_percent_of_strongest": 8, "kinetic_energy_and_motion": "S 67%, Mo 31%; stretches Mo–S"}], "optical_modes_by_where_symmetry_allows_them": {"Raman": "3A1g + 3Eg", "infrared": "2A2u + 2Eu"}, "mean_electronic_permittivity": 12.34}, "structure": {"cell": {"a": 3.241, "c": 12.871}, "sites": [["Mo", "2c", 0, 0, 0.2375], ["Se", "2d", "1/3", "2/3", 0.3688], ["S", "2d", "1/3", "2/3", 0.1193]], "relaxed_in": "r²SCAN+rVV10", "starting_structure": "a calculated one from the Materials Project"}, "ground_state": {"method": "r²SCAN+rVV10", "program": "dft", "energy_above_hull_meV_per_atom": 16, "magnetic_order": "none"}, "notes_on_the_results": {"notes": ["Its lines under 50 cm⁻¹ aren't counted among the strongest, in the shares or in the efficiencies. They lie close to the laser's own line, and their areas go nearly as the inverse square of an unsure frequency. As calculated, and in percent of the strongest line above 50 cm⁻¹, those areas are 13 at 21 and 8 at 43 cm⁻¹.", "In the vibration at 297 cm⁻¹, with the largest move of an atom taken as 0.1 Å, the first-order changes of length include +0.02 Å for Mo–S (2.41 Å long) and +0.10 Å for Mo–Se (2.52 Å long).", "With a least direct gap of only 1.65 eV in r²SCAN+rVV10, the Raman strengths are rough, and in our test a gap of 1.2 eV gave ZnO the wrong strongest line. They grow fast as a gap narrows, so any error in the gap shows in them, and a laser of 2.33 eV that is near the real gap, or above it, gives other strengths, by resonance.", "A separate calculation of its harmonic spectrum, by frozen waves, found no imaginary mode at its own wavevectors.", "The remaining notes are on the crystal's structure and ground state.", "At its size, the gap in r²SCAN+rVV10 is typically 20 to 40% too narrow, by our tests, and can be under half the real one."]}, "run_times": {"this_property": ["r²SCAN+rVV10 finite-difference Γ-point phonons with their ground state (6 atoms, 225 k-points): 51 s on 4 vCPUs (Intel Xeon).", "r²SCAN DFPT permittivity and Born charges with their ground state (6 atoms, 225 k-points, further k-points of its own for the field's response): 40 s on 4 vCPUs (Intel Xeon).", "r²SCAN DFPT Raman tensors and χ⁽²⁾ with their ground state (6 atoms, 98 k-points, 243-point k-mesh for the density and further k-points of its own for the field's response): 68 s on 16 vCPUs (AMD EPYC).", "Together these used 24 vCPU-minutes."]}}